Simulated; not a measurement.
{"formula": "NpPd2Au3", "space_group": "Imm2", "property": "Mössbauer parameters", "of": {"nucleus": "197Au"}, "method": {"name": "r²SCAN", "program": "dft", "known_error": "Those of linear gold(I) were 11 to 38% too small, and those of square-planar gold(III) up to 1.9 mm/s off, most of all where the measured one is near zero. These runs use the DFT code's usual PAW data, as the ground state did."}, "notes": ["The hyperfine field rests on the calculated magnetic order, leaves out its orbital and dipolar parts, which can be as large, and isn't given as a value. It has hardly been tested at this nucleus, and may be several times off.", "Spin–orbit coupling is left out, which can move the gradients at and beside Np and Au. In our tests it moved some heavy elements' by next to nothing, and Bi's in Bi₂Se₃ by over half.", "The gradients are those of the magnetic state, whose order, uneven filling of the orbitals or slight distortion can give a site a gradient or an asymmetry that the structure's symmetry forbids.", "The line was fitted to shifts from −1.47 to +2.45 mm/s, so one outside that range may be further off.", "The remaining notes are on the crystal's structure and ground state.", "A partly filled 5f shell has several states in r²SCAN, and a calculation can end in one that is up to 0.1 eV per atom above the lowest, with another gap and another ranking of the magnetic orders. In our tests, r²SCAN's volumes for metals with moments on uranium, plutonium or americium ran from 6% too small to 15% too large.", "The ground state's moments on neptunium are the spins alone, without the orbital moments that spin–orbit coupling brings. The real moments on neptunium, and their order, may be quite different, and in many such metals they vanish.", "DFT can miss strong correlation in the 5f bands of neptunium, so the real states at the Fermi level may be quite different.", "r²SCAN can give a metal moments that are too large, or that the real one lacks, and can choose the wrong order."], "caution": "Some of these results are doubtful; see the notes after them.", "values": {"sites": {"Au1": {"isomer_shift_mm_per_s": null, "quadrupole_splitting_mm_per_s": 0.18, "Vzz_1e21_V_per_m2": 1.66, "asymmetry": 0.26, "Vzz_axis": "along b", "contact_hyperfine_field_T": null}, "Au2": {"isomer_shift_mm_per_s": null, "quadrupole_splitting_mm_per_s": -3.63, "Vzz_1e21_V_per_m2": -34.3, "asymmetry": 0.02, "Vzz_axis": "at 36° to its shortest bond (to Au)", "contact_hyperfine_field_T": null}}}, "structure": {"cell": {"a": 5.408, "b": 5.479, "c": 7.64}, "sites": [["Np", "2a", 0, 0, 0], ["Pd", "4d", 0, 0.2497, 0.3721], ["Au", "2b", 0, 0.5, 0.7445], ["Au", "4c", 0.2492, 0, 0.6209]], "relaxed_in": "r²SCAN", "starting_structure": "a guess, made by putting other elements into another crystal's structure, and relaxing or resizing it with learned potentials"}, "ground_state": {"method": "r²SCAN", "program": "dft", "energy_above_hull_meV_per_atom": 0, "magnetic_order": "antiferromagnetic", "kind_of_order_is_decided_in_this_method": false}, "notes_on_the_results": {"notes": ["The parameters are for atoms at rest. Velocities are for the γ ray of 77.3 keV. The splitting has the sign of eQVzz, for the ground level's tabulated quadrupole moment Q of +547 mb (Stone, IAEA, INDC(NDS)-0833, 2021). A site's number counts its element's sites in the structure's order.", "At Au1 the isomer shift comes out as +2.43 mm/s.", "At Au1, a coarser mesh of k-points changes the quadrupole splitting by 0.01 mm/s.", "At Au1 the calculation gives a contact hyperfine field of size 7.7 T.", "At Au2 the isomer shift comes out as +3.17 mm/s.", "At Au2 the calculation gives a contact hyperfine field of size 10.9 to 19.6 T.", "By Löwdin's projections in the DFT code, Au1's d orbitals hold 9.73 electrons, and dxy + dx²−y² − (dxz + dyz)/2 − dz² is −0.01, with z along the axis of Vzz; Au2's d orbitals hold 9.64 electrons, and dxy + dx²−y² − (dxz + dyz)/2 − dz² is +0.02, with z along the axis of Vzz. These counts move charge from anions to cations, so they compare only between sites with like neighbours, and to about 0.03 electron. A positive imbalance makes Vzz more positive, but uneven p orbitals, which aren't counted, often outweigh it.", "The isomer shift is against a source in Pt, from the density at the nucleus by a straight line that is fitted to the measured shifts of 12 sites. It misses those by nearly a fifth of their range, so the shift isn't given as a value.", "The remaining notes are on the crystal's structure and ground state.", "Its orders lie further apart than couplings of spins could put them, mostly by their fillings of the 5f orbitals, so the order is in doubt."]}, "run_times": {"this_property": ["r²SCAN single point with electric field gradients (12 atoms, 864 k-points, spin-polarised): 4.9 min on 16 vCPUs (AMD EPYC).", "r²SCAN single point with electric field gradients on a coarser k-mesh as a check (12 atoms, 405 k-points, spin-polarised): 7.6 min on 16 vCPUs (Intel Xeon).", "r²SCAN single point (12 atoms, 405 k-points, spin-polarised): 14 min on 16 vCPUs (Intel Xeon).", "Together these used 7.1 vCPU-hours."]}}